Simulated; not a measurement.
{"formula": "Co6ZnAl5", "space_group": "Cmmm", "property": "relaxed structure and formation energy", "method": {"name": "r²SCAN", "program": "dft", "known_error": "On magnetic metals in our tests, it missed measured formation enthalpies by 0.08 eV per atom and volumes by 2% on average. Its competing phases and elements may have used any of our builds. Put on one zero, their energies agreed within 0.13 meV per atom in nine of ten, but about one magnetic run in fifty ended in another state."}, "notes": ["A learned potential took the relaxation's first steps, and DFT finished it. No distortion of lower symmetry was looked for, except any that an order of spins or orbitals brings, so the crystal may be unstable against one.", "The hull is built from a list of measured and predicted phases of these elements, in the same method. Most of those were relaxed by a learned potential and then loosely by DFT, which in a few left the potential's cell as it was.", "In our tests the cohesive energies of 22 transition metals missed by 0.4 eV per atom on average, and a compound carries its elements' errors in proportion.", "The states at the Fermi level are averaged over about 0.1 eV.", "A label such as Co1 counts that element's sites, in the structure's order.", "The formation energy is relative to ferromagnetic fcc Co (lower in r²SCAN than its usual form), hcp Zn and fcc Al.", "Our list of phases has no other structure of this formula, so none was compared.", "r²SCAN puts the magnetic metals Cr, Fe and Co too low in energy beside many of their compounds, so one that has been made can seem unstable, most of all where that element is among its competing phases. In our tests, the formation energies of CoSb, Co₂P, Zr₂Co, HfCo₂, FeGe, FeSi and Cr₃Si lay about 0.1 to 0.2 eV per atom above measured ones, but those of Pt's alloys with Cr or Fe (CrPt₃, FePt, FePt₃ and Fe₃Pt) lay about as far below."], "caution": "Some of these results are doubtful; see the notes after them.", "values": {"formation_energy_eV_per_atom": -0.43, "energy_above_hull_meV_per_atom": 28, "cohesive_energy_eV_per_atom": 4.41, "band_gap_eV": 0.0, "states_at_fermi_level_per_eV_per_atom": 0.2, "unenhanced_sommerfeld_coefficient_mJ_per_K2_per_mol_of_atoms": 0.46, "density_g_per_cm3": 6.8, "volume_Å3_per_atom": 11.28, "magnetic_order": "antiferromagnetic", "kind_of_order_is_decided_in_this_method": false, "net_moment_μB_per_formula_unit": 0.0, "dimensions_of_bonding": 3, "is_polar": false, "nearest_neighbours_Å": {"Co–Al": 2.43, "Co–Zn": 2.46}, "neighbours": {"Co1": "6 Al (4 at 2.44 and 2 at 2.45 Å), 2 Zn at 2.46 Å and 6 Co (1 at 2.79, 4 at 2.84 and 1 at 2.86 Å)", "Co2": "7 Al at 2.43 to 2.46 Å, 1 Zn at 2.46 Å and 6 Co (3 at 2.81, 1 at 2.83 and 2 at 2.84 Å)", "Zn": "8 Co at 2.46 Å and 6 Al at 2.82 Å", "Al1": "8 Co (4 at 2.44 and 4 at 2.46 Å), 2 Zn at 2.82 Å and 4 Al at 2.83 Å", "Al2": "8 Co at 2.45 Å, 2 Zn at 2.82 Å and 4 Al (2 at 2.82 and 2 at 2.84 Å)", "Al3": "8 Co (2 at 2.43 and 6 at 2.44 Å) and 6 Al (4 at 2.82 and 2 at 2.83 Å)"}, "shortest_distances_of_other_pairs_Å": {"Zn–Zn": 4.0}, "lowest_mixture_of_other_formulas": [{"formula": "CoAl", "space_group": "Pm-3m", "share_of_atoms": 0.833, "formation_energy_eV_per_atom": -0.537, "structure_is_from": "the Materials Project"}, {"formula": "Co2Zn3", "space_group": "P4_132", "share_of_atoms": 0.139, "formation_energy_eV_per_atom": -0.069, "structure_is_from": "our own calculations"}, {"formula": "Co", "share_of_atoms": 0.028}], "energy_above_that_mixture_meV_per_atom": 28}, "structure": {"cell": {"a": 3.997, "b": 11.994, "c": 5.645}, "sites": [["Co", "4k", 0, 0, 0.2529], ["Co", "8n", 0, 0.3322, 0.2507], ["Zn", "2b", 0.5, 0, 0], ["Al", "2c", 0.5, 0, 0.5], ["Al", "4i", 0, 0.1657, 0], ["Al", "4j", 0, 0.1669, 0.5]], "relaxed_in": "r²SCAN", "before_relaxation": {"source": "a calculated one from the Alexandria database", "space_group": "Cmmm", "cell": {"a": 4.038, "b": 12.118, "c": 5.706}, "sites": [["Co", "4k", 0, 0, 0.2535], ["Co", "8n", 0, 0.332, 0.2509], ["Zn", "2b", 0.5, 0, 0], ["Al", "2c", 0.5, 0, 0.5], ["Al", "4i", 0, 0.1656, 0], ["Al", "4j", 0, 0.1669, 0.5]]}}, "notes_on_the_results": {"notes": ["The relaxed crystal is itself among the listed phases, one from Alexandria.", "The magnetic order is undecided, since the lowest states are too close to rank with confidence. DFT often gives a metal weak moments that the real one lacks, so this one's may not be real."]}, "run_times": {"relaxation_and_ground_state": ["The learned potential PET-OMat, first guess at the structure, which DFT may not use (12 atoms): 7 s on 4 vCPUs (AMD EPYC).", "r²SCAN single point, 9 runs (12 atoms): from 11 s (320 k-points, light settings) to 46 s (320 k-points, spin-polarised, light settings) on 4 vCPUs (AMD EPYC), summing to 3.9 min.", "r²SCAN single point, 5 runs (spin-polarised): from 14 s (24 atoms, 160 k-points, light settings) to 47 s (24 atoms, 192 k-points, light settings) on 16 vCPUs (AMD EPYC), summing to 2.2 min.", "r²SCAN relaxation, 3 runs (12 atoms): from 10 s (270 k-points, 6 steps) to 31 s (648 k-points, spin-polarised, 4 steps) on 16 vCPUs (AMD EPYC), summing to 54 s.", "r²SCAN single point with band energies (12 atoms, 648 k-points, bands at 261 k-points, spin-polarised): 44 s on 16 vCPUs (AMD EPYC).", "Together these used 77 vCPU-minutes."]}}